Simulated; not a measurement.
{"formula": "YMgAu4Al2", "space_group": "R-3m", "property": "optical response and colour of a metal", "method": {"name": "r²SCAN", "program": "dft", "known_error": "In our tests on 21 metals, its reflectance near 633 nm missed the measured one by 4 percentage points in the median, but by 19 to 28 in copper, TiN and AuAl₂, and in an earlier test by 38 in VN."}, "notes": ["The spectrum is that of independent particles, without local fields or spin–orbit coupling. The free electrons' damping isn't calculated, but taken as 0.1 eV. The transitions between bands are smeared by 0.1 eV, and their lifetimes, which would smooth peaks and dips, are left out.", "A reflectance is a flat surface's at normal incidence, and the colour is that of its mirror reflection in daylight. They and ε are means over polarisations. The film is free-standing and has that mean ε, and the sunlight is AM1.5G. The sphere is far smaller than the wavelength, and a value for a range is a mean over photon energy. The dip is the lowest clear local minimum from 390 to 750 nm, and its place is only rough.", "r²SCAN puts the filled d bands of Au too high, so any transitions from them begin too low, in a true metal by some tenths of an eV.", "The lowest plasmon is taken as the first energy at which ε₁ rises through zero with an ε₂ under 2, or under 5 if that zero is sharp. The strongest peak of energy loss can lie far higher. Over 8 eV ε₁ often grazes zero, so the plasmon can be many eV wide, and another zero could have counted. Its energy hasn't been tested against measurement."], "values": {"unscreened_plasma_energy_of_free_electrons_eV": 6.0, "least_unscreened_plasma_energy_over_polarisations_eV": 5.09, "polarisation_of_plasmon_and_onset": "across c", "lowest_plasmon_eV": 12.71, "interband_onset_eV": null, "reflectance_percent": {"450 nm": 55, "550 nm": 64, "633 nm": 74, "650 nm": 76}, "permittivity_at_633_nm": {"ε1": -13, "ε2": 12}, "dip_in_reflectance": {"wavelength_nm": 440, "reflectance_percent": 54}, "interband_ε2": {"0.5 eV": 90, "0.75 eV": 62, "1 eV": 54, "1.25 eV": 32, "1.5 eV": 19, "2 eV": 11, "3 eV": 12, "5 eV": 5.2}, "plasmonic_quality_−ε1/ε2_at_633_nm": 1.1, "colour_CIELAB": {"L*": 84, "a*": 6, "b*": 9, "C*": 11}, "sunlight_absorbed_by_an_opaque_piece_percent": 26, "daylight_through_a_10_nm_film_percent": 34, "width_of_hyperbolic_range_eV": 0.0, "absorption_of_a_small_sphere_in_water_um2_per_um3": {"400 to 700 nm": 20, "700 to 1350 nm": 2.5}, "mean_interband_ε2_from_800_to_2500_nm": 48}, "structure": {"cell": {"a": 4.46, "c": 25.738}, "sites": [["Y", "3a", 0, 0, 0], ["Mg", "3b", 0, 0, 0.5], ["Au", "6c", 0, 0, 0.1294], ["Au", "6c", 0, 0, 0.3946], ["Al", "6c", 0, 0, 0.2426]], "relaxed_in": "r²SCAN", "starting_structure": "a calculated one from the Alexandria database"}, "ground_state": {"method": "r²SCAN", "program": "dft", "energy_above_hull_meV_per_atom": 52, "magnetic_order": "none"}, "notes_on_the_results": {"notes": ["The free electrons' plasma energy is 6.00 eV (6.4 across c and 5.1 along c). The plasmon is given for light polarised across c, where the crystal conducts best. With the transitions between bands, the lowest plasmon lies at 12.71 eV, where that polarisation's ε₁ rises through zero and ε₂, with the free electrons' part, is 1.4.", "Up to 8 eV, the mean ε₂ of the transitions between bands has a local peak of 5.9 at 5.2 eV. For light polarised across c, the ε₂ of the transitions between bands is already over 1 at 0.3 eV, the lowest energy that is looked at, so no onset is given. A clear window, in which it stays under 1 just above the plasmon, is looked for only where the plasmon lies under 5 eV.", "At 633 nm, depending on the polarisation, it reflects 77% across c and 69% along c, a contrast of 9 points by the unrounded values.", "Between 0.5 and 5 eV, a small sphere of it in water absorbs with its most prominent peak at 4.60 eV, where its cross-section for each volume is 93 μm² per μm³ and ε is −1.8 + 4.6i. The sphere's plasmon needs ε₁ near −3.5 and a small ε₂.", "From 7.05 eV to 7.94 eV, ε₁ is negative for one polarisation and positive for another. But to count as hyperbolic it has to be larger in size than ε₂ in both, and no such range is 0.05 eV wide. Within that stretch it comes nearest at 7.30 eV, where ε is −0.46 + 3.1i across c and 0.42 + 2.8i along c."]}, "run_times": {"this_property": ["r²SCAN single point with independent-particle optics (8 atoms, 400 k-points, 102 bands, k·p interpolation between the k-points): 58 s on 4 vCPUs (AMD EPYC)."]}}